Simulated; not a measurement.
{"formula": "BaFe2H6", "space_group": "P6/mmm", "property": "Bader charges", "method": {"name": "r²SCAN, with Bader's analysis of the density", "program": "our DFT code", "known_error": "In our tests on over 100 crystals, our DFT code's and VASP's mean charges of an element differed by 0.01 e in the median, and by about 0.3 e at most, in perchlorates, where our DFT code's match a calculation with all the electrons."}, "notes": ["A Bader charge is not an oxidation state: in a salt it's usually smaller, and in an alloy it also counts how the atoms share the space.", "Our own script averages the atoms' charges, and gives any maximum of the density on a bond between two like atoms of a non-metal or metalloid to those atoms.", "Electrons between the atoms, as in an electride, count as an atom's unless the density has a maximum there.", "The remaining notes are on the crystal's structure and ground state.", "r²SCAN can give a metal moments that are too large, or that the real one lacks, and can choose the wrong order.", "r²SCAN puts the magnetic metals Cr, Fe and Co too low in energy beside many of their compounds, so this crystal's energy above the hull may be too high."], "caution": "The crystal's structure or ground state is in some doubt; see the notes after the results.", "structure": {"cell": {"a": 4.556, "c": 5.16}, "sites": [["Ba", "1a", 0, 0, 0], ["Fe", "2d", "1/3", "2/3", 0.5], ["H", "6i", 0.5, 0, 0.2905]], "relaxed_in": "r²SCAN", "starting_structure": "a calculated one, made by putting other elements into a structure from the Materials Project or the Crystallography Open Database and relaxing it with the learned potential PET-OMat"}, "values": {"mean_charges_e": {"Ba": 1.45, "Fe": 0.72, "H": -0.48}, "mean_basin_volumes_Å3": {"Ba": 25.4, "Fe": 12.7, "H": 7.0}}, "ground_state": {"method": "r²SCAN", "program": "our DFT code", "energy_above_hull_meV_per_atom": 10, "magnetic_order": "antiferromagnetic", "kind_of_order_is_decided_in_this_method": false}, "notes_on_the_results": {"notes": ["The remaining notes are on the crystal's structure and ground state.", "The magnetic order is undecided, since the lowest states are too close to rank with confidence.", "The ground state's bands, in r²SCAN, touch or overlap only slightly, and that functional can close a real gap."]}, "run_times": {"this_property": ["Our DFT code, r²SCAN single point with Bader charges (18 atoms, 605 k-points, spin-polarised): 15 s on 16 vCPUs (Intel Xeon)."]}}